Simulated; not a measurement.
{"series": "exchange with a surface group, as the face changes (reaction: Zn(C₂H₅)₂(g) + H* → ZnC₂H₅* + C₂H₆(g); crystal: GaN; cover of the other sites: H)", "what_changes": "the face", "about": "These values are gathered from the members' own records, and the series may have further members that aren't given here. A pair of members is compared in the methods that have both. The methods disagree on it if two put it in opposite orders, each by more than any stated margin, and it's otherwise too close to tell if one is within that margin. Signs are counted likewise. A percentage is null where the mean size is within the margin. Agreement between methods doesn't show that they're right.", "quantities": [{"quantity": "the barrier from the lowest earlier minimum on the surface to the saddle, in eV", "methods_and_checks": ["Plane-wave PAW DFT on slabs in the DFT code, with no zero-point terms. A learned potential proposed the structures, r²SCAN+rVV10 converged them, and any other method is a single point on those. This sort of step hasn't been checked against measurements. Where 17 of our saddles' energies from the gas were set against experiments, mostly for small molecules on silicon and metals, r²SCAN+rVV10 was off by 0.38 eV on average (70% of their mean size), and too low in 16. On the same structures the error was 0.30 eV (55%) in rev-vdW-DF2, 0.28 eV (51%) in RPBE. RPBE has no dispersion term, so can put a state that dispersion binds, as it does a large adsorbed molecule, far too high. The methods' agreement is therefore also counted without it."], "members": [{"member": "(000-1), at a surface N atom, with one top atom in four uncovered", "r²SCAN+rVV10": 1.08, "HSE06-D3(BJ)": 1.17, "rev-vdW-DF2": 1.03, "RPBE": 1.13, "ωB97M-V": 1.3}, {"member": "(0001), at a surface Ga atom, with one top atom in four uncovered", "note": "No path was found."}, {"member": "(0001)-2×2 with N adatoms, at a surface N adatom", "note": "Its own record lists a doubt.", "r²SCAN+rVV10": 1.46, "HSE06-D3(BJ)": 1.5, "rev-vdW-DF2": 1.45, "RPBE": 1.4, "ωB97M-V": 1.64}], "agreement": {"margin": 0.03, "all methods but RPBE": {"on_each_member's_sign": {"agree": 2, "disagree": 0}, "on_each_pair's_order": {"agree": 1, "disagree": 0}}, "all methods": {"on_each_member's_sign": {"agree": 2, "disagree": 0}, "on_each_pair's_order": {"agree": 1, "disagree": 0}}, "HSE06-D3(BJ) against r²SCAN+rVV10": {"on_each_member's_sign": {"agree": 2, "disagree": 0}, "on_each_pair's_order": {"agree": 1, "disagree": 0}, "mean_difference": 0.065, "mean_absolute_difference_as_percent_of_the_mean_size": 5.1, "mean_absolute_difference_in_changes_between_members_as_percent_of_their_mean_size": 13.2}, "rev-vdW-DF2 against r²SCAN+rVV10": {"on_each_member's_sign": {"agree": 2, "disagree": 0}, "on_each_pair's_order": {"agree": 1, "disagree": 0}, "mean_difference": -0.03, "mean_absolute_difference_as_percent_of_the_mean_size": 2.4, "mean_absolute_difference_in_changes_between_members_as_percent_of_their_mean_size": 10.5}, "ωB97M-V against r²SCAN+rVV10": {"on_each_member's_sign": {"agree": 2, "disagree": 0}, "on_each_pair's_order": {"agree": 1, "disagree": 0}, "mean_difference": 0.2, "mean_absolute_difference_as_percent_of_the_mean_size": 15.7, "mean_absolute_difference_in_changes_between_members_as_percent_of_their_mean_size": 10.5}, "RPBE against r²SCAN+rVV10": {"on_each_member's_sign": {"agree": 2, "disagree": 0}, "on_each_pair's_order": {"agree": 1, "disagree": 0}, "mean_difference": -0.005, "mean_absolute_difference_as_percent_of_the_mean_size": 4.3, "mean_absolute_difference_in_changes_between_members_as_percent_of_their_mean_size": 28.9}}}, {"quantity": "the largest rise on the whole way from the reactants to the products, any desorption included, in eV", "methods_and_checks": ["Plane-wave PAW DFT on slabs in the DFT code, with no zero-point terms. A learned potential proposed the structures, r²SCAN+rVV10 converged them, and any other method is a single point on those. This sort of step hasn't been checked against measurements. Where 17 of our saddles' energies from the gas were set against experiments, mostly for small molecules on silicon and metals, r²SCAN+rVV10 was off by 0.38 eV on average (70% of their mean size), and too low in 16. On the same structures the error was 0.30 eV (55%) in rev-vdW-DF2, 0.28 eV (51%) in RPBE. RPBE has no dispersion term, so can put a state that dispersion binds, as it does a large adsorbed molecule, far too high. The methods' agreement is therefore also counted without it."], "members": [{"member": "(000-1), at a surface N atom, with one top atom in four uncovered", "r²SCAN+rVV10": 1.08, "HSE06-D3(BJ)": 1.17, "rev-vdW-DF2": 1.03, "RPBE": 1.19, "ωB97M-V": 1.3}, {"member": "(0001), at a surface Ga atom, with one top atom in four uncovered", "note": "No path was found."}, {"member": "(0001)-2×2 with N adatoms, at a surface N adatom", "note": "Its own record lists a doubt.", "r²SCAN+rVV10": 1.46, "HSE06-D3(BJ)": 1.5, "rev-vdW-DF2": 1.45, "RPBE": 1.94, "ωB97M-V": 1.64}], "agreement": {"margin": 0.03, "all methods but RPBE": {"on_each_member's_sign": {"agree": 2, "disagree": 0}, "on_each_pair's_order": {"agree": 1, "disagree": 0}}, "all methods": {"on_each_member's_sign": {"agree": 2, "disagree": 0}, "on_each_pair's_order": {"agree": 1, "disagree": 0}}, "HSE06-D3(BJ) against r²SCAN+rVV10": {"on_each_member's_sign": {"agree": 2, "disagree": 0}, "on_each_pair's_order": {"agree": 1, "disagree": 0}, "mean_difference": 0.065, "mean_absolute_difference_as_percent_of_the_mean_size": 5.1, "mean_absolute_difference_in_changes_between_members_as_percent_of_their_mean_size": 13.2}, "rev-vdW-DF2 against r²SCAN+rVV10": {"on_each_member's_sign": {"agree": 2, "disagree": 0}, "on_each_pair's_order": {"agree": 1, "disagree": 0}, "mean_difference": -0.03, "mean_absolute_difference_as_percent_of_the_mean_size": 2.4, "mean_absolute_difference_in_changes_between_members_as_percent_of_their_mean_size": 10.5}, "ωB97M-V against r²SCAN+rVV10": {"on_each_member's_sign": {"agree": 2, "disagree": 0}, "on_each_pair's_order": {"agree": 1, "disagree": 0}, "mean_difference": 0.2, "mean_absolute_difference_as_percent_of_the_mean_size": 15.7, "mean_absolute_difference_in_changes_between_members_as_percent_of_their_mean_size": 10.5}, "RPBE against r²SCAN+rVV10": {"on_each_member's_sign": {"agree": 2, "disagree": 0}, "on_each_pair's_order": {"agree": 1, "disagree": 0}, "mean_difference": 0.295, "mean_absolute_difference_as_percent_of_the_mean_size": 23.2, "mean_absolute_difference_in_changes_between_members_as_percent_of_their_mean_size": 97.4}}}, {"quantity": "the saddle's energy from the gas, in eV", "methods_and_checks": ["Plane-wave PAW DFT on slabs in the DFT code, with no zero-point terms. A learned potential proposed the structures, r²SCAN+rVV10 converged them, and any other method is a single point on those. This sort of step hasn't been checked against measurements. Where 17 of our saddles' energies from the gas were set against experiments, mostly for small molecules on silicon and metals, r²SCAN+rVV10 was off by 0.38 eV on average (70% of their mean size), and too low in 16. On the same structures the error was 0.30 eV (55%) in rev-vdW-DF2, 0.28 eV (51%) in RPBE. RPBE has no dispersion term, so can put a state that dispersion binds, as it does a large adsorbed molecule, far too high. The methods' agreement is therefore also counted without it."], "members": [{"member": "(000-1), at a surface N atom, with one top atom in four uncovered", "r²SCAN+rVV10": -0.16, "HSE06-D3(BJ)": -0.24, "rev-vdW-DF2": 0.07, "RPBE": 1.19, "ωB97M-V": 0.0}, {"member": "(0001), at a surface Ga atom, with one top atom in four uncovered", "note": "No path was found."}, {"member": "(0001)-2×2 with N adatoms, at a surface N adatom", "note": "Its own record lists a doubt.", "r²SCAN+rVV10": 0.74, "HSE06-D3(BJ)": 0.68, "rev-vdW-DF2": 0.95, "RPBE": 1.94, "ωB97M-V": 0.91}], "agreement": {"margin": 0.03, "all methods but RPBE": {"on_each_member's_sign": {"agree": 1, "disagree": 1}, "on_each_pair's_order": {"agree": 1, "disagree": 0}}, "all methods": {"on_each_member's_sign": {"agree": 1, "disagree": 1}, "on_each_pair's_order": {"agree": 1, "disagree": 0}}, "HSE06-D3(BJ) against r²SCAN+rVV10": {"on_each_member's_sign": {"agree": 2, "disagree": 0}, "on_each_pair's_order": {"agree": 1, "disagree": 0}, "mean_difference": -0.07, "mean_absolute_difference_as_percent_of_the_mean_size": 15.6, "mean_absolute_difference_in_changes_between_members_as_percent_of_their_mean_size": 2.2}, "rev-vdW-DF2 against r²SCAN+rVV10": {"on_each_member's_sign": {"agree": 1, "disagree": 1}, "on_each_pair's_order": {"agree": 1, "disagree": 0}, "mean_difference": 0.22, "mean_absolute_difference_as_percent_of_the_mean_size": 48.9, "mean_absolute_difference_in_changes_between_members_as_percent_of_their_mean_size": 2.2}, "ωB97M-V against r²SCAN+rVV10": {"on_each_member's_sign": {"agree": 1, "disagree": 0, "too_close_to_tell": 1}, "on_each_pair's_order": {"agree": 1, "disagree": 0}, "mean_difference": 0.165, "mean_absolute_difference_as_percent_of_the_mean_size": 36.7, "mean_absolute_difference_in_changes_between_members_as_percent_of_their_mean_size": 1.1}, "RPBE against r²SCAN+rVV10": {"on_each_member's_sign": {"agree": 1, "disagree": 1}, "on_each_pair's_order": {"agree": 1, "disagree": 0}, "mean_difference": 1.27, "mean_absolute_difference_as_percent_of_the_mean_size": 283.3, "mean_absolute_difference_in_changes_between_members_as_percent_of_their_mean_size": 16.7}}}, {"quantity": "the adsorption energy, in eV", "methods_and_checks": ["Plane-wave PAW DFT on slabs in the DFT code, with no zero-point terms. A learned potential proposed the structures, r²SCAN+rVV10 converged them, and any other method is a single point on those. This sort of step hasn't been checked against measurements. Where 17 of our saddles' energies from the gas were set against experiments, mostly for small molecules on silicon and metals, r²SCAN+rVV10 was off by 0.38 eV on average (70% of their mean size), and too low in 16. On the same structures the error was 0.30 eV (55%) in rev-vdW-DF2, 0.28 eV (51%) in RPBE. RPBE has no dispersion term, so can put a state that dispersion binds, as it does a large adsorbed molecule, far too high. The methods' agreement is therefore also counted without it."], "members": [{"member": "(000-1), at a surface N atom, with one top atom in four uncovered", "r²SCAN+rVV10": -1.24, "HSE06-D3(BJ)": -1.41, "rev-vdW-DF2": -0.96, "RPBE": 0.06, "ωB97M-V": -1.31}, {"member": "(0001), at a surface Ga atom, with one top atom in four uncovered", "r²SCAN+rVV10": -1.16, "HSE06-D3(BJ)": -1.27, "rev-vdW-DF2": -0.88, "RPBE": 0.2, "ωB97M-V": -1.11}, {"member": "(0001)-2×2 with N adatoms, at a surface N adatom", "note": "Its own record lists a doubt.", "r²SCAN+rVV10": -0.72, "HSE06-D3(BJ)": -0.82, "rev-vdW-DF2": -0.49, "RPBE": 0.54, "ωB97M-V": -0.74}], "agreement": {"margin": 0.03, "all methods but RPBE": {"on_each_member's_sign": {"agree": 3, "disagree": 0}, "on_each_pair's_order": {"agree": 3, "disagree": 0}}, "all methods": {"on_each_member's_sign": {"agree": 0, "disagree": 3}, "on_each_pair's_order": {"agree": 3, "disagree": 0}}, "HSE06-D3(BJ) against r²SCAN+rVV10": {"on_each_member's_sign": {"agree": 3, "disagree": 0}, "on_each_pair's_order": {"agree": 3, "disagree": 0}, "mean_difference": -0.127, "mean_absolute_difference_as_percent_of_the_mean_size": 12.2, "mean_absolute_difference_in_changes_between_members_as_percent_of_their_mean_size": 13.5}, "rev-vdW-DF2 against r²SCAN+rVV10": {"on_each_member's_sign": {"agree": 3, "disagree": 0}, "on_each_pair's_order": {"agree": 3, "disagree": 0}, "mean_difference": 0.263, "mean_absolute_difference_as_percent_of_the_mean_size": 25.3, "mean_absolute_difference_in_changes_between_members_as_percent_of_their_mean_size": 9.6}, "ωB97M-V against r²SCAN+rVV10": {"on_each_member's_sign": {"agree": 3, "disagree": 0}, "on_each_pair's_order": {"agree": 3, "disagree": 0}, "mean_difference": -0.0133, "mean_absolute_difference_as_percent_of_the_mean_size": 4.5, "mean_absolute_difference_in_changes_between_members_as_percent_of_their_mean_size": 23.1}, "RPBE against r²SCAN+rVV10": {"on_each_member's_sign": {"agree": 0, "disagree": 3}, "on_each_pair's_order": {"agree": 3, "disagree": 0}, "mean_difference": 1.31, "mean_absolute_difference_as_percent_of_the_mean_size": 125.6, "mean_absolute_difference_in_changes_between_members_as_percent_of_their_mean_size": 19.2}}}, {"quantity": "the reaction energy, in eV", "methods_and_checks": ["Plane-wave PAW DFT on slabs in the DFT code, with no zero-point terms. A learned potential proposed the structures, r²SCAN+rVV10 converged them, and any other method is a single point on those. This sort of step hasn't been checked against measurements. Where 17 of our saddles' energies from the gas were set against experiments, mostly for small molecules on silicon and metals, r²SCAN+rVV10 was off by 0.38 eV on average (70% of their mean size), and too low in 16. On the same structures the error was 0.30 eV (55%) in rev-vdW-DF2, 0.28 eV (51%) in RPBE. RPBE has no dispersion term, so can put a state that dispersion binds, as it does a large adsorbed molecule, far too high. The methods' agreement is therefore also counted without it."], "members": [{"member": "(000-1), at a surface N atom, with one top atom in four uncovered", "r²SCAN+rVV10": -0.97, "HSE06-D3(BJ)": -1.01, "rev-vdW-DF2": -0.84, "RPBE": -0.44, "ωB97M-V": -0.91}, {"member": "(0001), at a surface Ga atom, with one top atom in four uncovered", "r²SCAN+rVV10": -1.05, "HSE06-D3(BJ)": -1.2, "rev-vdW-DF2": -1.02, "RPBE": -0.8, "ωB97M-V": -1.05}, {"member": "(0001)-2×2 with N adatoms, at a surface N adatom", "note": "Its own record lists a doubt.", "r²SCAN+rVV10": -0.95, "HSE06-D3(BJ)": -0.98, "rev-vdW-DF2": -0.87, "RPBE": -0.69, "ωB97M-V": -0.89}], "agreement": {"margin": 0.03, "all methods but RPBE": {"on_each_member's_sign": {"agree": 3, "disagree": 0}, "on_each_pair's_order": {"agree": 2, "disagree": 0, "too_close_to_tell": 1}}, "all methods": {"on_each_member's_sign": {"agree": 3, "disagree": 0}, "on_each_pair's_order": {"agree": 2, "disagree": 0, "too_close_to_tell": 1}}, "HSE06-D3(BJ) against r²SCAN+rVV10": {"on_each_member's_sign": {"agree": 3, "disagree": 0}, "on_each_pair's_order": {"agree": 2, "disagree": 0, "too_close_to_tell": 1}, "mean_difference": -0.0733, "mean_absolute_difference_as_percent_of_the_mean_size": 7.4, "mean_absolute_difference_in_changes_between_members_as_percent_of_their_mean_size": 120.0}, "rev-vdW-DF2 against r²SCAN+rVV10": {"on_each_member's_sign": {"agree": 3, "disagree": 0}, "on_each_pair's_order": {"agree": 2, "disagree": 0, "too_close_to_tell": 1}, "mean_difference": 0.08, "mean_absolute_difference_as_percent_of_the_mean_size": 8.1, "mean_absolute_difference_in_changes_between_members_as_percent_of_their_mean_size": 100.0}, "ωB97M-V against r²SCAN+rVV10": {"on_each_member's_sign": {"agree": 3, "disagree": 0}, "on_each_pair's_order": {"agree": 2, "disagree": 0, "too_close_to_tell": 1}, "mean_difference": 0.04, "mean_absolute_difference_as_percent_of_the_mean_size": 4.0, "mean_absolute_difference_in_changes_between_members_as_percent_of_their_mean_size": 60.0}, "RPBE against r²SCAN+rVV10": {"on_each_member's_sign": {"agree": 3, "disagree": 0}, "on_each_pair's_order": {"agree": 2, "disagree": 0, "too_close_to_tell": 1}, "mean_difference": 0.347, "mean_absolute_difference_as_percent_of_the_mean_size": 35.0, "mean_absolute_difference_in_changes_between_members_as_percent_of_their_mean_size": 280.0}}}]}